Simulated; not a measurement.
{"formula": "Fe2GeS4", "space_group": "Pnma", "property": "band gap and magnetic moments under pressure", "method": {"name": "r²SCAN, from cells of slightly less and more volume with the shape and atoms relaxed, at 0 K", "program": "dft", "known_error": "In our tests of r²SCAN on nine mostly stiff crystals without moments, the gap's dE/d ln V was on average 1.0 eV from the measured one and its dE/dP 7 meV per GPa, though a soft crystal's error per GPa can be many times that, and those tests say nothing of a magnet's slopes."}, "notes": ["The remaining notes are on the crystal's structure and ground state.", "A real form can lie above another if it is made at high pressure or temperature. DFT can also misrank two forms, as r²SCAN puts rutile above anatase, and hcp Co above bcc.", "r²SCAN's large moments can open a gap in a chalcogenide or pnictide of Fe, Co or Ni that is really a metal, as FeSe is, though a real gap may also be over twice as wide.", "r²SCAN can choose the wrong magnetic order, or give one to a crystal that really has none."], "caution": "The crystal's structure or ground state is in some doubt; see the notes after the results.", "structure": {"cell": {"a": 12.36, "b": 7.164, "c": 5.915}, "sites": [["Fe", "4a", 0, 0, 0], ["Fe", "4c", 0.2274, 0.25, 0.4912], ["Ge", "4c", 0.4119, 0.25, 0.9199], ["S", "4c", 0.0756, 0.25, 0.7444], ["S", "4c", 0.4072, 0.25, 0.2948], ["S", "8d", 0.1664, 0.5061, 0.2498]], "relaxed_in": "r²SCAN", "starting_structure": "a measured one from the Crystallography Open Database"}, "values": {"gap_slope_with_pressure_meV_per_GPa": -28.4, "gap_slope_with_log_volume_eV": 1.94, "least_direct_gap_slope_with_log_volume_eV": 1.55, "log_moment_slope_with_log_volume": 0.22, "hydrostatic_bulk_modulus_GPa": 68.4}, "ground_state": {"method": "r²SCAN", "program": "dft", "energy_above_hull_meV_per_atom": 42, "band_gap_eV": 0.33, "magnetic_order": "antiferromagnetic"}, "notes_on_the_results": {"notes": ["With 1% less and more volume (steps of 0.01 in ln V), and the shape and atoms relaxed, in the same magnetic order, the pressure changes by +0.70 and −0.67 GPa, which is a bulk modulus of 68.4 GPa. Each 1% of volume changes a by 0.38%, b by 0.38% and c by 0.24%.", "The r²SCAN gap changes by −19 meV when squeezed and by +20 meV when stretched, so dE/d ln V is 1.94 eV and dE/dP is −28.4 meV per GPa.", "The least direct gap changes by −15 meV when squeezed and by +16 meV when stretched, so its dE/d ln V is 1.55 eV and its dE/dP is −22.7 meV per GPa.", "The integral of the spin density's size, which is 1.08 μB per atom, changes by −0.23% when squeezed and by +0.22% when stretched, so d ln m/d ln V is 0.22.", "The remaining notes are on the crystal's structure and ground state.", "The crystal lies 42 meV per atom above another structure of this formula, one from our own calculations in space group P-42m."]}, "run_times": {"this_property": ["r²SCAN relaxation in a fixed cell, 6 runs (28 atoms, 80 k-points, spin-polarised): from 51 s (1 step) to 2.2 min (4 steps) on 16 vCPUs (AMD EPYC), summing to 9.3 min.", "r²SCAN single point with band energies, 3 runs (28 atoms, 80 k-points, bands at 30 k-points, spin-polarised): 46 to 63 s each on 16 vCPUs (AMD EPYC), summing to 2.9 min.", "Together these used 3.3 vCPU-hours."]}}